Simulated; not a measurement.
{"step": "CH3CH2C* → CH3CHC* + H*", "face": "NiSi(111)", "about": "Part of a network of reactions for the thermal atomic layer deposition of NiSi on itself. The slab was cut from the crystal at rev-vdW-DF2's lattice (a = 5.156, b = 3.364, c = 5.600 Å), and is 8.2 Å thick, with its lowest 57% of atoms held and Ni and Si outermost. In rev-vdW-DF2 it had the lowest surface energy, by only 1 to 3%, of 39 endings of 9 low-index faces that aren't polar, each in its smallest cell, at chemical potentials midway between those of the film's equilibria with its two neighbouring solids. In rev-vdW-DF2's tests of this slab with Cl, CO and an adatom, a finer k-mesh than the energies' moved an energy of adsorption by up to 0.01 eV (0.8%), a wider cell (where the site was the same) by 0.009 eV (0.7%), and more held layers by 0.03 eV (2.3%), where the percentages are of those energies' mean size.", "method": "Plane-wave PAW DFT in our DFT code. rev-vdW-DF2 made the structures and vibrations, from starts that learned potentials proposed, and r²SCAN+rVV10, optB88-vdW and RPBE are single points on those structures. optB88-vdW is close kin to rev-vdW-DF2, so their agreement shows little, and RPBE has no dispersion, so it binds large fragments too weakly. A star marks what is adsorbed. Each fragment is alone in its cell on a clean face, where a film that grows is crowded and rough. Energies are electronic, with no zero-point energy unless they say so. The slab is Ni42Si48, with its lowest 51 atoms held, in a cell of 1.16 nm² by 25 Å, with a dipole correction. Its k-mesh is 2×2 shifted for structures and 3×3 shifted for energies, which are extrapolated from a Gaussian smearing of 0.2 eV. Each energy had a search for lower electronic states. rev-vdW-DF2's also tested for a magnet, and the other methods have spin only where it found one. Wavenumbers are with the slab held still, so by the reduced mass the stretch of a bond to one of its atoms is too low, by up to about half where that atom is much the lighter. Reactants and products are each at their lowest found, and apart, from runs that aren't among those timed here. Atoms count as bonded within 1.22 times the sum of their covalent radii plus 0.1 Å, and hollows of different stacking aren't told apart.", "search": "The learned potential PET-MAD began 18 scans and 40 guesses with the bonds half made, and refined the lowest, which it also tried at 24 other places. Another learned potential climbed from 32 copies of the lowest tops. DFT tried 3 of the lowest paths, and a lower one may exist. Moves between sites and conformers are taken to be faster than the step. One calculator jumped between all these structures, which is the likely cause of any warning on its trajectory's energy.", "known_errors": ["Against 15 barriers of small molecules on Ru, Rh, Ir and NiAl, derived from measurements (three are those of functionals that match molecular beams, one of them RPBE), the mean absolute error was 0.41 eV (46% of the mean size) in rev-vdW-DF2, 0.50 (55%) in r²SCAN+rVV10, 0.35 (39%) in optB88-vdW and 0.16 (18%) in RPBE. On average rev-vdW-DF2 put the 7 from the gas 0.56 eV (77%) too low, the 5 splittings on the surface 0.29 eV (31%) too low and the 3 recombinations 0.28 eV (22%) too high. In rev-vdW-DF2, 29 differences between them of over 0.2 eV (0.87 on average) were 58% off, and 86% had the right sign. So rev-vdW-DF2 missed our pass mark (0.2 eV and 25%, with differences under 50% off and 85% right in sign). RPBE met it. Trends between faces are barely tested. No measured case had a halogen, a precursor or a large ligand, or was on Mo or a silicide.", "A random 162 steps were searched again on PET-MAD alone, about three times as hard and from another seed. In rev-vdW-DF2 its top was over 0.1 eV lower (about 14% of a typical barrier) in 24, and that much higher in 11. Only 10 of the lower ones were converged saddles that lead to the products, and those were at most 0.5 eV lower.", "As a test of the program alone, VASP made r²SCAN+rVV10 single points on the same structures for 1099 steps of smaller fragments without spin. Its barriers differed from our DFT code's by a mean 0.004 eV (0.6% of their mean size), and by at most 0.03."], "outcome": "The top is a saddle that was converged on DFT's forces, with a negative curvature along its mode. DFT relaxations from its two sides gave the structures before and after it. Those could stop at 0.05 eV/Å, so either may be a shelf and no true minimum.", "top_above_the_reactants_eV": {"rev-vdW-DF2": 0.73, "r²SCAN+rVV10": 0.66, "optB88-vdW": 0.76, "RPBE": 0.87, "range": "0.21 eV, 28% of their mean size (0.10 eV without RPBE)"}, "reaction_energy_eV": {"rev-vdW-DF2": -0.29, "r²SCAN+rVV10": -0.46, "optB88-vdW": -0.28, "RPBE": -0.19, "range": "0.27 eV, 89% of their mean size (0.18 eV without RPBE)", "signs": "agree"}, "rates": {"about": "By transition-state theory, at kT/h over the highest in free energy of the top and the two sides, with no tunnelling, diffusion or count of equivalent paths. Where two fragments meet, a constant is per site, and is to be multiplied by both coverages. The adsorbate's atoms vibrate harmonically on a rigid slab, with imaginary modes and those under 50 cm⁻¹ raised to that, which understates the entropy of what is loosely bound.", "°C": [200, 300, 400], "forward": {"rev-vdW-DF2_zero_point_change_to_the_top_eV": -0.14, "rev-vdW-DF2_prefactor_over_the_top_at_300_°C_per_s": "3.1e+12", "log10_rate_constant_per_s": {"rev-vdW-DF2": [6.2, 7.3, 8.1], "r²SCAN+rVV10": [6.9, 7.9, 8.6], "optB88-vdW": [5.9, 7.1, 7.9], "RPBE": [4.7, 6.1, 7.1], "range": [2.2, 1.8, 1.5], "range_without_RPBE": [1.0, 0.8, 0.7]}}, "backward": {"rev-vdW-DF2_zero_point_change_to_the_top_eV": -0.05, "rev-vdW-DF2_prefactor_over_the_top_at_300_°C_per_s": "1.7e+13", "log10_rate_constant_per_s": {"rev-vdW-DF2": [2.8, 4.7, 6.0], "r²SCAN+rVV10": [1.7, 3.7, 5.2], "optB88-vdW": [2.6, 4.5, 5.8], "RPBE": [2.4, 4.3, 5.7], "range": [1.1, 1.0, 0.8], "range_without_RPBE": [1.1, 1.0, 0.8]}}}, "in_rev-vdW-DF2": {"apart": {"CH3CH2C*": "C to 3 Si", "CH3CHC*": "C to 1 Ni and 2 Si; C to 1 Si", "H*": "H to 1 Si"}, "along_the_path": {"before": {"eV_against_the_top_on_the_structures_mesh": -0.39, "parting_C2–H3_Å": 1.11, "bonded": "C to 1 Ni and 2 Si"}, "top": {"eV_against_the_top_on_the_structures_mesh": 0.0, "parting_C2–H3_Å": 1.56, "bonded": "C to 1 Ni and 2 Si; H to 1 Si"}, "after": {"eV_against_the_top_on_the_structures_mesh": -0.32, "parting_C2–H3_Å": 3.25, "bonded": "C to 2 Si; H to 1 Si"}}, "at_the_top": {"bonds_to_the_slab_Å": {"C1–Si(s)": [1.87, 1.88], "C1–Ni(s)": [2.2], "H3–Si(s)": [1.61]}, "own_bonds_Å": {"C1–C2": 1.42, "C2–H4": 1.1, "C2–C5": 1.5, "C5–H6": 1.1, "C5–H7": 1.1, "C5–H8": 1.1}, "bader_charge_e": -1.76, "bader_charges_e": {"C1": -1.47, "C2": -0.01, "H3": -0.41, "H4": 0.04, "C5": 0.03, "H6": 0.01, "H7": 0.03, "H8": 0.02}, "work_function_eV": {"clean": 4.92, "with_it": 4.47}, "d_band_centre_of_the_bonded_atoms_when_clean_eV": -2.19, "largest_move_of_a_slab_atom_Å": 0.29, "wavenumbers_cm-1": "820i 98 128 193 224 298 429 478 682 734 922 976 1030 1080 1204 1327 1349 1423 1427 1591 2920 2965 2977 3018", "structure_Å": "C1 0.00 0.00 0.44; C2 0.02 -0.72 1.66; H3 0.80 -2.05 1.41; H4 -0.90 -1.27 1.92; C5 0.82 -0.24 2.84; H6 0.87 -1.00 3.64; H7 0.35 0.67 3.26; H8 1.85 0.04 2.54; Ni(s) 0.54 -0.92 -1.48; Si(s) -1.59 0.05 -0.57; Si(s) 1.54 0.80 -0.26; Si(s) 1.42 -2.52 0.01"}}, "run_times": ["a search for a fragment's poses with the learned potential PET-MAD (98 atoms): 420 s on 16 vCPUs (Intel Xeon).", "a search for a step's saddles with the learned potential PET-MAD (98 atoms): 651 s on 16 vCPUs (AMD EPYC).", "rev-vdW-DF2 search for a saddle and its ends in our DFT code, with the learned potential PET-MAD choosing the steps (98 atoms): 1,054 s on 16 vCPUs (AMD EPYC).", "rev-vdW-DF2 relaxation of a slab in our DFT code (90 atoms): 40 s on 16 vCPUs (AMD EPYC).", "rev-vdW-DF2 single point on a slab in our DFT code, with a search for lower electronic states, 3 runs (90 to 98 atoms): 27 to 385 s each on 16 vCPUs (AMD EPYC).", "r²SCAN+rVV10 single point on a slab in our DFT code, with a search for lower electronic states, 2 runs (90 to 98 atoms): 126 to 211 s each on 16 vCPUs (AMD EPYC).", "optB88-vdW single point on a slab in our DFT code, with a search for lower electronic states, 2 runs (90 to 98 atoms): 44 to 89 s each on 16 vCPUs (AMD EPYC).", "RPBE single point on a slab in our DFT code, with a search for lower electronic states, 2 runs (90 to 98 atoms): 29 to 59 s each on 16 vCPUs (AMD EPYC).", "searches for saddles and their ends with a learned potential, and not DFT (98 atoms): 6 s on one shared H100.", "rev-vdW-DF2 force constants of an adsorbate by finite differences in our DFT code, 2 runs (98 atoms): 513 to 684 s each on 16 vCPUs (AMD EPYC)."]}